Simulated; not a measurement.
{"formula": "La6In2O", "space_group": "Fm-3m", "property": "phonon-limited electrical resistivity", "method": {"name": "An attempt at harmonic phonons and their coupling to each spin's electrons by linear response in PBEsol, without spin–orbit coupling", "program": "dft", "known_error": "It leaves out magnons and disorder of the spins, and in our tests it gave 0.24 to 0.79 times the measured resistivities of seven magnets that are ordered at 300 K, and Fe's current a polarisation of 21%, against 77% measured in a film (arXiv:2412.20531)."}, "notes": ["It's in PBEsol since we don't run r²SCAN's linear response on magnets."], "caution": "The crystal's structure or ground state is in some doubt; see the notes after the results.", "structure": {"cell": {"a": 10.27}, "sites": [["La", "24e", 0.2466, 0, 0], ["In", "8c", 0.25, 0.25, 0.25], ["O", "4a", 0, 0, 0]], "relaxed_in": "r²SCAN", "starting_structure": "a calculated one from the Alexandria database"}, "values": {"resistivity_300K_microohm_cm": null}, "ground_state": {"method": "r²SCAN", "program": "dft", "energy_above_hull_meV_per_atom": 93, "magnetic_order": "antiferromagnetic"}, "notes_on_the_results": {"notes": ["No value is given. PBEsol loses its moments, so the response would be of another state than the ground state's. Either state may be the real one.", "The remaining notes are on the crystal's structure and ground state.", "Only some starts reach its moments, and DFT often gives such a metal moments that the real one lacks, so this one's may not be real."]}, "run_times": {"this_property": ["PBEsol single point (9 atoms, 50 k-points, spin-polarised): 19 s on 4 vCPUs (Intel Xeon).", "PBEsol relaxation (9 atoms, 5×5×5 k-mesh, 7 steps): 26 s on 4 vCPUs (Intel Xeon).", "PBEsol relaxation, 2 runs (9 atoms, 7×7×7 k-mesh): 14 s (3 steps) and 14 s (spin-polarised, 2 steps) on 16 vCPUs.", "Together these used 10 vCPU-minutes."]}}